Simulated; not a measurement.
{"formula": "AcPdTeO6", "space_group": "P-31c", "property": "Bader charges", "method": {"name": "r²SCAN, with Bader's analysis of the density", "program": "our DFT code", "known_error": "In our tests on over 100 crystals, our DFT code's and VASP's mean charges of an element differed by 0.01 e in the median, and by about 0.3 e at most, in perchlorates, where our DFT code's match a calculation with all the electrons."}, "notes": ["Sites are numbered by element in the order of the structure's list, and are given only where an element's atoms differ by 0.05 e or more.", "A range is over the atoms of one site, which the magnetic order or its distortion makes unlike.", "A Bader charge is not an oxidation state: in a salt it's usually smaller, and in an alloy it also counts how the atoms share the space.", "Our own script averages the atoms' charges, and gives any maximum of the density on a bond between two like atoms of a non-metal or metalloid to those atoms.", "The values leave out spin–orbit coupling.", "The remaining notes are on the crystal's structure and ground state.", "r²SCAN can choose the wrong magnetic order, or give one to a crystal that really has none."], "caution": "The crystal's structure or ground state is in some doubt; see the notes after the results.", "values": {"mean_charges_e": {"Pd": 1.3, "Ac": 2.44, "Te": 3.4, "O": -1.19}, "charges_of_unlike_sites_e": {"O": {"from": -1.22, "to": -1.15}}, "mean_basin_volumes_Å3": {"Pd": 12.9, "Ac": 22.8, "Te": 8.6, "O": 14.6}}, "structure": {"cell": {"a": 5.339, "c": 10.706}, "sites": [["Pd", "2c", "1/3", "2/3", 0.25], ["Ac", "2b", 0, 0, 0], ["Te", "2d", "2/3", "1/3", 0.25], ["O", "12i", 0.024, 0.3824, 0.6468]], "relaxed_in": "r²SCAN", "starting_structure": "a calculated one from the Alexandria database"}, "ground_state": {"method": "r²SCAN", "program": "our DFT code", "energy_above_hull_meV_per_atom": 13, "magnetic_order": "antiferromagnetic"}, "notes_on_the_results": {"notes": ["The remaining notes are on the crystal's structure and ground state.", "A distortion to a lower symmetry strains the crystal by up to 1.7% and shifts atoms by up to 0.09 Å, which is averaged out in the structure that is given.", "Without a U, the gap in r²SCAN of a compound with moments on an open d shell can be several times too narrow."]}, "run_times": {"this_property": ["Our DFT code, r²SCAN single point with Bader charges (36 atoms, 72 k-points, spin-polarised): 1.8 min on 16 vCPUs (Intel Xeon)."]}}